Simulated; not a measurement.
{"formula": "Si2(CN2)N2", "space_group": "Aea2", "property": "Pockels effect", "method": {"name": "r²SCAN perturbation theory for χ⁽²⁾, the Raman tensors, the Born charges and the vibrations at Γ, in a clamped cell at 0 K and at low optical frequency", "program": "The DFT code for χ⁽²⁾, the Raman tensors and the refractive indices, 0.2.0 for the vibrations, the Born charges and the clamped permittivity, and 0.2.0 for the crystal's structure, with our own scripts for combining those by Veithen, Gonze and Ghosez's formula", "known_error": "In our tests on ten bulk crystals with gaps over 1.5 eV in r²SCAN, a main entry was typically 16% from the measured one and 0.6 to 1.3 times it, but three or four times off against films of AlN and GaN, and other entries were rougher."}, "notes": ["r is in Voigt's notation, with x, y and z along a, b and c. Symmetry gives the entries that aren't listed, and all change sign in the inverted crystal.", "Each largest value is over all polarisations of the light and directions of the field. The field's sense, which isn't given, is the one that makes r positive, and its parts' signs follow that.", "A field E changes the refractive index n by −n³rE/2.", "The CN groups are held in one orientation here. In a real crystal such groups often turn or are disordered, which can average their share of the effect away.", "A direction in square brackets is a lattice vector's.", "The remaining notes are on the crystal's structure and ground state.", "The gap in r²SCAN is typically 20 to 30% too narrow, by our tests."], "caution": "The crystal's structure or ground state is in some doubt; see the notes after the results.", "values": {"largest_r_pm_per_V": 0.55, "largest_n3r_pm_per_V": 2.78, "largest_n3r_over_the_permittivity_along_the_field_pm_per_V": 0.54, "of_the_largest_r": {"light_polarised": "along c", "field": "along c", "electrons_part_pm_per_V": 0.2, "ions_part_pm_per_V": 0.35, "clamped_permittivity_along_the_field": 4.94, "vibrations_that_give_most": [{"frequency_cm-1": 192, "part_pm_per_V": 0.62, "kinetic_energy": "70% on N, 18% on Si and 12% on C"}, {"frequency_cm-1": 893, "part_pm_per_V": -0.33, "kinetic_energy": "71% on N and 29% on Si"}, {"frequency_cm-1": 143, "part_pm_per_V": 0.14, "kinetic_energy": "92% on N"}]}, "of_the_largest_n3r": {"light_polarised": "at θ = 45° from z and φ = 90° from x", "field": "along [011]", "refractive_index": 1.858, "r_pm_per_V": 0.43, "electrons_part_pm_per_V": -0.31, "ions_part_pm_per_V": 0.75, "vibrations_that_give_most": [{"frequency_cm-1": 154, "part_pm_per_V": 0.68, "kinetic_energy": "95% on N"}, {"frequency_cm-1": 203, "part_pm_per_V": 0.15, "kinetic_energy": "73% on N and 24% on C"}]}, "r_pm_per_V": {"r33": 0.55, "r42": 0.41, "r23": -0.26, "r51": -0.25, "r13": -0.13}, "electrons_parts_pm_per_V": {"r33": 0.2, "r42": -0.33, "r23": -0.22, "r51": -0.27, "r13": -0.27}, "ions_parts_pm_per_V": {"r33": 0.35, "r42": 0.74, "r23": -0.04, "r51": 0.02, "r13": 0.14}, "refractive_indices_for_light_polarised": {"along a": 1.686, "along b": 2.089, "along c": 1.692}}, "structure": {"cell": {"a": 5.469, "b": 13.925, "c": 4.85}, "sites": [["Si", "8b", 0.0971, 0.2023, 0], ["C", "4a", 0, 0, 0.0488], ["N", "8b", 0.0289, 0.0856, 0.0552], ["N", "8b", 0.1257, 0.2281, 0.6544]], "relaxed_in": "r²SCAN", "starting_structure": "a calculated one from the Materials Project"}, "ground_state": {"method": "r²SCAN", "program": "dft", "energy_above_hull_meV_per_atom": 85, "magnetic_order": "none"}, "notes_on_the_results": {"notes": ["The electrons' response keeps r²SCAN's own gap, which is about 4.9 eV on its k-mesh, though a mesh can miss the band edges. The cell is clamped, as above its acoustic resonances, so the part that a piezoelectric strain adds is left out.", "The ratio of n³r to the clamped permittivity along the field is largest for about the same light and field as r.", "The structure was relaxed with older ones, and in this build has forces of up to 0.05 eV/Å. The vibrations and the Born charges have the older ones too.", "The remaining notes are on the crystal's structure and ground state.", "In a separate calculation of its elastic constants at 0 K, a strain lowered the structure's energy, so it came out mechanically unstable. These values are for it undistorted."]}, "run_times": {"this_property": ["r²SCAN DFPT Γ-point phonons, permittivity and Born charges with their ground state (14 atoms, 75 k-points, 144-point k-mesh for the field's response in a reduced basis): 91 s on 16 vCPUs (AMD EPYC).", "r²SCAN DFPT Raman tensors and χ⁽²⁾ with their ground state (14 atoms, 48 k-points, further k-points of its own for the field's response): 31 s on 16 vCPUs (Intel Xeon).", "Together these used 33 vCPU-minutes."]}}